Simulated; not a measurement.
{"formula": "Ca2Au3Ga", "space_group": "Pmm2", "property": "optical response and colour of a metal", "method": {"name": "r²SCAN", "program": "dft", "known_error": "In our tests on 21 metals, its reflectance near 633 nm missed the measured one by 4 percentage points in the median, but by 19 to 28 in copper, TiN and AuAl₂, and in an earlier test by 38 in VN."}, "notes": ["The spectrum is that of independent particles, without local fields or spin–orbit coupling. The free electrons' damping isn't calculated, but taken as 0.1 eV. The transitions between bands are smeared by 0.1 eV, and their lifetimes, which would smooth peaks and dips, are left out.", "A reflectance is a flat surface's at normal incidence, and the colour is that of its mirror reflection in daylight. They and ε are means over polarisations. The film is free-standing and has that mean ε, and the sunlight is AM1.5G. The sphere is far smaller than the wavelength, and a value for a range is a mean over photon energy. The dip is the lowest clear local minimum from 390 to 750 nm, and its place is only rough.", "r²SCAN puts the filled d bands of Au too high, so any transitions from them begin too low, in a true metal by some tenths of an eV.", "The lowest plasmon is taken as the first energy at which ε₁ rises through zero with an ε₂ under 2, or under 5 if that zero is sharp. The strongest peak of energy loss can lie far higher. Over 8 eV ε₁ often grazes zero, so the plasmon can be many eV wide, and another zero could have counted. Its energy hasn't been tested against measurement."], "caution": "The crystal's structure or ground state is in some doubt; see the notes after the results.", "values": {"unscreened_plasma_energy_of_free_electrons_eV": 4.96, "least_unscreened_plasma_energy_over_polarisations_eV": 4.29, "polarisation_of_plasmon_and_onset": "along b", "lowest_plasmon_eV": 11.18, "interband_onset_eV": null, "reflectance_percent": {"450 nm": 55, "550 nm": 47, "633 nm": 55, "650 nm": 60}, "permittivity_at_633_nm": {"ε1": -6.7, "ε2": 8.2}, "dip_in_reflectance": {"wavelength_nm": 560, "reflectance_percent": 47}, "interband_ε2": {"0.5 eV": 52, "0.75 eV": 48, "1 eV": 32, "1.25 eV": 25, "1.5 eV": 13, "2 eV": 8.3, "3 eV": 6.9, "5 eV": 5.4}, "plasmonic_quality_−ε1/ε2_at_633_nm": 0.82, "colour_CIELAB": {"L*": 75, "a*": 6, "b*": -5, "C*": 8}, "sunlight_absorbed_by_an_opaque_piece_percent": 33, "daylight_through_a_10_nm_film_percent": 44, "width_of_hyperbolic_range_eV": 0.61, "absorption_of_a_small_sphere_in_water_um2_per_um3": {"400 to 700 nm": 25, "700 to 1350 nm": 8.6}, "mean_interband_ε2_from_800_to_2500_nm": 34}, "structure": {"cell": {"a": 3.658, "b": 4.564, "c": 8.003}, "sites": [["Ca", "1a", 0, 0, 0], ["Ca", "1b", 0, 0.5, 0.4739], ["Au", "1c", 0.5, 0, 0.3277], ["Au", "1c", 0.5, 0, 0.6737], ["Au", "1d", 0.5, 0.5, 0.1304], ["Ga", "1d", 0.5, 0.5, 0.8107]], "relaxed_in": "r²SCAN", "starting_structure": "a calculated one from the Alexandria database"}, "ground_state": {"method": "r²SCAN", "program": "dft", "energy_above_hull_meV_per_atom": 17, "magnetic_order": "none"}, "notes_on_the_results": {"notes": ["The free electrons' plasma energy is 4.96 eV (4.8 along a, 5.7 along b and 4.3 along c). The plasmon is given for light polarised along b, where the crystal conducts best. That polarisation's ε₁ first rises through zero at 3.89 eV, but with an ε₂ of 4.0 that is too damped to count as a plasmon. With such a loss a zero counts only if its width is under a fifth of its energy, and this one's width is 1.69 eV. The lowest zero that is sharp, or has little loss, is the plasmon at 11.18 eV.", "Up to 8 eV, the mean ε₂ of the transitions between bands has local peaks of 7.6 at 3.2 eV and 6.1 at 5.2 eV. For light polarised along b, the ε₂ of the transitions between bands is already over 1 at 0.3 eV, the lowest energy that is looked at, so no onset is given. A clear window, in which it stays under 1 just above the plasmon, is looked for only where the plasmon lies under 5 eV.", "At 633 nm, by axis, ε is −0.76 + 2.3i along a, −8.9 + 14i along b and −10 + 8.2i along c. Depending on the polarisation, it reflects 30% along a, 63% along b and 71% along c, a contrast of 41 points.", "Between 0.5 and 5 eV, a small sphere of it in water absorbs with its most prominent peak at 3.24 eV, where its cross-section for each volume is 69 μm² per μm³ and ε is −2.2 + 3.1i for the polarisation that absorbs most. The sphere's plasmon needs ε₁ near −3.5 and a small ε₂.", "From 2.33 eV to 2.94 eV the crystal is hyperbolic: ε₁ is negative for one polarisation and positive for another, and in both larger in size than ε₂. The loss matters least at 2.84 eV, where ε is 10 + 6.9i along a, −7.8 + 6.1i along b and −6.0 + 4.4i along c. Its lower end is set by the negative ε₁, and just beyond it ε is −9.0 + 9.0i along c. Its upper end is set by the positive ε₁, and just beyond it ε is 10 + 11i along a.", "The remaining notes are on the crystal's structure and ground state.", "Another structure of this formula, one built by analogy with a form of Ca₂Au₃Zn, in space group Cm, lies 15 meV per atom below the crystal."]}, "run_times": {"this_property": ["r²SCAN single point with independent-particle optics (6 atoms, 432 k-points, 216-point k-mesh for the optics, 96 bands, k·p interpolation between the k-points): 84 s on 4 vCPUs (AMD EPYC)."]}}